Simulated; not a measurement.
{"series": "On surfaces of ZnF₂, AlCl(CH₃)₂ hands one Cl to a metal atom, and leaves with one of the surface's halogen atoms", "what_changes": "the face or the site", "about": "These values are gathered from the members' own records, and the series may have further members that aren't given here. A pair of members is compared in the methods that have both. The methods disagree on it if two put it in opposite orders, each by more than any stated margin, and it's otherwise too close to tell if one is within that margin. Signs are counted likewise. A percentage is null where the mean size is within the margin. Agreement between methods doesn't show that they're right.", "quantities": [{"quantity": "the barrier from the lowest earlier minimum on the surface to the saddle, in eV", "methods_and_checks": ["A model of a step in thermal atomic layer etching. Materials and reagents are varied systematically, so this pair needn't be a known or workable etch. A star marks what is bound to the surface. Each gas is the one written molecule, though some would condense or form dimers, as those of Al and Ga do strongly. Plane-wave PAW DFT on slabs in the DFT code, with no zero-point terms. A learned potential proposed the structures, r²SCAN+rVV10 converged them, and any other method is a single point on those. This sort missed our check against the temperatures at which chlorosilanes begin to exchange Cl for F on fluoride powders, which tests only an order. Over 14 cases, the path's highest point over the free reagent in r²SCAN+rVV10 put 16 of 22 like pairs (73%) in the measured order, where the mark was 75% and chance gives 50%. No other reagent or sort of surface was tested. Si(CH₃)₄, which doesn't react, lay above SiCl₄ on 5 of the 5 fluorides that have both values, where the mark was 5 of 6. No single step's measured barrier was found. RPBE has no dispersion term, so can put a state that dispersion binds, as it does a large adsorbed molecule, far too high. The methods' agreement is therefore also counted without it. A search with twice the effort and another seed led DFT to a highest saddle or a product over 0.1 eV lower in 8 of 28 repeated cases (by up to 1.19 eV), and to another sort of outcome in 3. On bare oxides alone, it found a lower one in 4 of 7. "], "members": [{"member": "ZnF₂(110)", "note": "F* + AlCl(CH₃)₂ → Cl* + AlF(CH₃)₂. Al goes to a bridging F of the same Zn atom. The Al–F bond is already made at the path's start, and its forming may have a barrier. In r²SCAN+rVV10 this path's own products lie 2.0 eV above the saddle. Its own record lists a doubt.", "r²SCAN+rVV10": 0.37, "HSE06-D3(BJ)": 0.41, "rev-vdW-DF2": 0.34, "RPBE": 0.4, "ωB97M-V": 0.35}, {"member": "ZnF₂(110) with one added ZnF₂ unit", "note": "F* + AlCl(CH₃)₂ → Cl* + AlF(CH₃)₂. Al goes to a bridging F of the same Zn atom. The Al–F bond is already made at the path's start, and its forming may have a barrier. In r²SCAN+rVV10 this path's own products lie 1.8 eV above the saddle. Its own record lists a doubt.", "r²SCAN+rVV10": 0.42, "HSE06-D3(BJ)": 0.35, "rev-vdW-DF2": 0.28, "RPBE": 0.13, "ωB97M-V": 0.31}], "agreement": {"margin": 0.03, "all methods but RPBE": {"on_each_member's_sign": {"agree": 2, "disagree": 0}, "on_each_pair's_order": {"agree": 0, "disagree": 1}}, "all methods": {"on_each_member's_sign": {"agree": 2, "disagree": 0}, "on_each_pair's_order": {"agree": 0, "disagree": 1}}, "HSE06-D3(BJ) against r²SCAN+rVV10": {"on_each_member's_sign": {"agree": 2, "disagree": 0}, "on_each_pair's_order": {"agree": 0, "disagree": 1}, "mean_difference": -0.015, "mean_absolute_difference_as_percent_of_the_mean_size": 13.9, "mean_absolute_difference_in_changes_between_members_as_percent_of_their_mean_size": 220.0}, "rev-vdW-DF2 against r²SCAN+rVV10": {"on_each_member's_sign": {"agree": 2, "disagree": 0}, "on_each_pair's_order": {"agree": 0, "disagree": 1}, "mean_difference": -0.085, "mean_absolute_difference_as_percent_of_the_mean_size": 21.5, "mean_absolute_difference_in_changes_between_members_as_percent_of_their_mean_size": 220.0}, "ωB97M-V against r²SCAN+rVV10": {"on_each_member's_sign": {"agree": 2, "disagree": 0}, "on_each_pair's_order": {"agree": 0, "disagree": 1}, "mean_difference": -0.065, "mean_absolute_difference_as_percent_of_the_mean_size": 16.5, "mean_absolute_difference_in_changes_between_members_as_percent_of_their_mean_size": 180.0}, "RPBE against r²SCAN+rVV10": {"on_each_member's_sign": {"agree": 2, "disagree": 0}, "on_each_pair's_order": {"agree": 0, "disagree": 1}, "mean_difference": -0.13, "mean_absolute_difference_as_percent_of_the_mean_size": 40.5, "mean_absolute_difference_in_changes_between_members_as_percent_of_their_mean_size": 640.0}}}, {"quantity": "the saddle's energy from the gas, in eV", "methods_and_checks": ["A model of a step in thermal atomic layer etching. Materials and reagents are varied systematically, so this pair needn't be a known or workable etch. A star marks what is bound to the surface. Each gas is the one written molecule, though some would condense or form dimers, as those of Al and Ga do strongly. Plane-wave PAW DFT on slabs in the DFT code, with no zero-point terms. A learned potential proposed the structures, r²SCAN+rVV10 converged them, and any other method is a single point on those. This sort missed our check against the temperatures at which chlorosilanes begin to exchange Cl for F on fluoride powders, which tests only an order. Over 14 cases, the path's highest point over the free reagent in r²SCAN+rVV10 put 16 of 22 like pairs (73%) in the measured order, where the mark was 75% and chance gives 50%. No other reagent or sort of surface was tested. Si(CH₃)₄, which doesn't react, lay above SiCl₄ on 5 of the 5 fluorides that have both values, where the mark was 5 of 6. No single step's measured barrier was found. RPBE has no dispersion term, so can put a state that dispersion binds, as it does a large adsorbed molecule, far too high. The methods' agreement is therefore also counted without it. A search with twice the effort and another seed led DFT to a highest saddle or a product over 0.1 eV lower in 8 of 28 repeated cases (by up to 1.19 eV), and to another sort of outcome in 3. On bare oxides alone, it found a lower one in 4 of 7. "], "members": [{"member": "ZnF₂(110)", "note": "F* + AlCl(CH₃)₂ → Cl* + AlF(CH₃)₂. Al goes to a bridging F of the same Zn atom. The Al–F bond is already made at the path's start, and its forming may have a barrier. In r²SCAN+rVV10 this path's own products lie 2.0 eV above the saddle. Its own record lists a doubt.", "r²SCAN+rVV10": -1.85, "HSE06-D3(BJ)": -1.55, "rev-vdW-DF2": -1.39, "RPBE": 0.11, "ωB97M-V": -1.75}, {"member": "ZnF₂(110) with one added ZnF₂ unit", "note": "F* + AlCl(CH₃)₂ → Cl* + AlF(CH₃)₂. Al goes to a bridging F of the same Zn atom. The Al–F bond is already made at the path's start, and its forming may have a barrier. In r²SCAN+rVV10 this path's own products lie 1.8 eV above the saddle. Its own record lists a doubt.", "r²SCAN+rVV10": -2.03, "HSE06-D3(BJ)": -2.04, "rev-vdW-DF2": -1.87, "RPBE": -1.14, "ωB97M-V": -2.06}], "agreement": {"margin": 0.03, "all methods but RPBE": {"on_each_member's_sign": {"agree": 2, "disagree": 0}, "on_each_pair's_order": {"agree": 1, "disagree": 0}}, "all methods": {"on_each_member's_sign": {"agree": 1, "disagree": 1}, "on_each_pair's_order": {"agree": 1, "disagree": 0}}, "HSE06-D3(BJ) against r²SCAN+rVV10": {"on_each_member's_sign": {"agree": 2, "disagree": 0}, "on_each_pair's_order": {"agree": 1, "disagree": 0}, "mean_difference": 0.145, "mean_absolute_difference_as_percent_of_the_mean_size": 8.0, "mean_absolute_difference_in_changes_between_members_as_percent_of_their_mean_size": 172.2}, "rev-vdW-DF2 against r²SCAN+rVV10": {"on_each_member's_sign": {"agree": 2, "disagree": 0}, "on_each_pair's_order": {"agree": 1, "disagree": 0}, "mean_difference": 0.31, "mean_absolute_difference_as_percent_of_the_mean_size": 16.0, "mean_absolute_difference_in_changes_between_members_as_percent_of_their_mean_size": 166.7}, "ωB97M-V against r²SCAN+rVV10": {"on_each_member's_sign": {"agree": 2, "disagree": 0}, "on_each_pair's_order": {"agree": 1, "disagree": 0}, "mean_difference": 0.035, "mean_absolute_difference_as_percent_of_the_mean_size": 3.4, "mean_absolute_difference_in_changes_between_members_as_percent_of_their_mean_size": 72.2}, "RPBE against r²SCAN+rVV10": {"on_each_member's_sign": {"agree": 1, "disagree": 1}, "on_each_pair's_order": {"agree": 1, "disagree": 0}, "mean_difference": 1.43, "mean_absolute_difference_as_percent_of_the_mean_size": 73.5, "mean_absolute_difference_in_changes_between_members_as_percent_of_their_mean_size": 594.4}}}, {"quantity": "the adsorption energy, in eV", "methods_and_checks": ["A model of a step in thermal atomic layer etching. Materials and reagents are varied systematically, so this pair needn't be a known or workable etch. A star marks what is bound to the surface. Each gas is the one written molecule, though some would condense or form dimers, as those of Al and Ga do strongly. Plane-wave PAW DFT on slabs in the DFT code, with no zero-point terms. A learned potential proposed the structures, r²SCAN+rVV10 converged them, and any other method is a single point on those. This sort missed our check against the temperatures at which chlorosilanes begin to exchange Cl for F on fluoride powders, which tests only an order. Over 14 cases, the path's highest point over the free reagent in r²SCAN+rVV10 put 16 of 22 like pairs (73%) in the measured order, where the mark was 75% and chance gives 50%. No other reagent or sort of surface was tested. Si(CH₃)₄, which doesn't react, lay above SiCl₄ on 5 of the 5 fluorides that have both values, where the mark was 5 of 6. No single step's measured barrier was found. RPBE has no dispersion term, so can put a state that dispersion binds, as it does a large adsorbed molecule, far too high. The methods' agreement is therefore also counted without it. A search with twice the effort and another seed led DFT to a highest saddle or a product over 0.1 eV lower in 8 of 28 repeated cases (by up to 1.19 eV), and to another sort of outcome in 3. On bare oxides alone, it found a lower one in 4 of 7. "], "members": [{"member": "ZnF₂(110)", "note": "F* + AlCl(CH₃)₂ → Cl* + AlF(CH₃)₂. The gas is bound as an adduct, by its Al to the surface's F. Its own record lists a doubt.", "r²SCAN+rVV10": -2.22, "HSE06-D3(BJ)": -1.97, "rev-vdW-DF2": -1.73, "RPBE": -0.29, "ωB97M-V": -2.1}, {"member": "ZnF₂(110) with one added ZnF₂ unit", "note": "F* + AlCl(CH₃)₂ → Cl* + AlF(CH₃)₂. The gas is bound as an adduct, by its Al to the surface's F. Its own record lists a doubt.", "r²SCAN+rVV10": -2.45, "HSE06-D3(BJ)": -2.39, "rev-vdW-DF2": -2.15, "RPBE": -1.27, "ωB97M-V": -2.37}], "agreement": {"margin": 0.03, "all methods but RPBE": {"on_each_member's_sign": {"agree": 2, "disagree": 0}, "on_each_pair's_order": {"agree": 1, "disagree": 0}}, "all methods": {"on_each_member's_sign": {"agree": 2, "disagree": 0}, "on_each_pair's_order": {"agree": 1, "disagree": 0}}, "HSE06-D3(BJ) against r²SCAN+rVV10": {"on_each_member's_sign": {"agree": 2, "disagree": 0}, "on_each_pair's_order": {"agree": 1, "disagree": 0}, "mean_difference": 0.155, "mean_absolute_difference_as_percent_of_the_mean_size": 6.6, "mean_absolute_difference_in_changes_between_members_as_percent_of_their_mean_size": 82.6}, "rev-vdW-DF2 against r²SCAN+rVV10": {"on_each_member's_sign": {"agree": 2, "disagree": 0}, "on_each_pair's_order": {"agree": 1, "disagree": 0}, "mean_difference": 0.395, "mean_absolute_difference_as_percent_of_the_mean_size": 16.9, "mean_absolute_difference_in_changes_between_members_as_percent_of_their_mean_size": 82.6}, "ωB97M-V against r²SCAN+rVV10": {"on_each_member's_sign": {"agree": 2, "disagree": 0}, "on_each_pair's_order": {"agree": 1, "disagree": 0}, "mean_difference": 0.1, "mean_absolute_difference_as_percent_of_the_mean_size": 4.3, "mean_absolute_difference_in_changes_between_members_as_percent_of_their_mean_size": 17.4}, "RPBE against r²SCAN+rVV10": {"on_each_member's_sign": {"agree": 2, "disagree": 0}, "on_each_pair's_order": {"agree": 1, "disagree": 0}, "mean_difference": 1.56, "mean_absolute_difference_as_percent_of_the_mean_size": 66.6, "mean_absolute_difference_in_changes_between_members_as_percent_of_their_mean_size": 326.1}}}, {"quantity": "the reaction energy, in eV", "methods_and_checks": ["A model of a step in thermal atomic layer etching. Materials and reagents are varied systematically, so this pair needn't be a known or workable etch. A star marks what is bound to the surface. Each gas is the one written molecule, though some would condense or form dimers, as those of Al and Ga do strongly. Plane-wave PAW DFT on slabs in the DFT code, with no zero-point terms. A learned potential proposed the structures, r²SCAN+rVV10 converged them, and any other method is a single point on those. This sort missed our check against the temperatures at which chlorosilanes begin to exchange Cl for F on fluoride powders, which tests only an order. Over 14 cases, the path's highest point over the free reagent in r²SCAN+rVV10 put 16 of 22 like pairs (73%) in the measured order, where the mark was 75% and chance gives 50%. No other reagent or sort of surface was tested. Si(CH₃)₄, which doesn't react, lay above SiCl₄ on 5 of the 5 fluorides that have both values, where the mark was 5 of 6. No single step's measured barrier was found. RPBE has no dispersion term, so can put a state that dispersion binds, as it does a large adsorbed molecule, far too high. The methods' agreement is therefore also counted without it. A search with twice the effort and another seed led DFT to a highest saddle or a product over 0.1 eV lower in 8 of 28 repeated cases (by up to 1.19 eV), and to another sort of outcome in 3. On bare oxides alone, it found a lower one in 4 of 7. "], "members": [{"member": "ZnF₂(110)", "note": "F* + AlCl(CH₃)₂ → Cl* + AlF(CH₃)₂. The surface after is in the lowest form that was found with the ligand on that atom, and not the path's own. Its own record lists a doubt.", "r²SCAN+rVV10": -0.47, "rev-vdW-DF2": -0.53, "RPBE": -0.29, "HSE06-D3(BJ)": -0.45, "ωB97M-V": -0.5}, {"member": "ZnF₂(110) with one added ZnF₂ unit", "note": "F* + AlCl(CH₃)₂ → Cl* + AlF(CH₃)₂. The surface after is in the lowest form that was found with the ligand on that atom, and not the path's own. r²SCAN+rVV10 chose that product, and in RPBE the path's own is lower. Its own record lists a doubt.", "r²SCAN+rVV10": -0.63, "rev-vdW-DF2": -0.67, "RPBE": -0.54, "HSE06-D3(BJ)": -0.67, "ωB97M-V": -0.64}], "agreement": {"margin": 0.03, "all methods but RPBE": {"on_each_member's_sign": {"agree": 2, "disagree": 0}, "on_each_pair's_order": {"agree": 1, "disagree": 0}}, "all methods": {"on_each_member's_sign": {"agree": 2, "disagree": 0}, "on_each_pair's_order": {"agree": 1, "disagree": 0}}, "rev-vdW-DF2 against r²SCAN+rVV10": {"on_each_member's_sign": {"agree": 2, "disagree": 0}, "on_each_pair's_order": {"agree": 1, "disagree": 0}, "mean_difference": -0.05, "mean_absolute_difference_as_percent_of_the_mean_size": 9.1, "mean_absolute_difference_in_changes_between_members_as_percent_of_their_mean_size": 12.5}, "HSE06-D3(BJ) against r²SCAN+rVV10": {"on_each_member's_sign": {"agree": 2, "disagree": 0}, "on_each_pair's_order": {"agree": 1, "disagree": 0}, "mean_difference": -0.01, "mean_absolute_difference_as_percent_of_the_mean_size": 5.5, "mean_absolute_difference_in_changes_between_members_as_percent_of_their_mean_size": 37.5}, "ωB97M-V against r²SCAN+rVV10": {"on_each_member's_sign": {"agree": 2, "disagree": 0}, "on_each_pair's_order": {"agree": 1, "disagree": 0}, "mean_difference": -0.02, "mean_absolute_difference_as_percent_of_the_mean_size": 3.6, "mean_absolute_difference_in_changes_between_members_as_percent_of_their_mean_size": 12.5}, "RPBE against r²SCAN+rVV10": {"on_each_member's_sign": {"agree": 2, "disagree": 0}, "on_each_pair's_order": {"agree": 1, "disagree": 0}, "mean_difference": 0.135, "mean_absolute_difference_as_percent_of_the_mean_size": 24.5, "mean_absolute_difference_in_changes_between_members_as_percent_of_their_mean_size": 56.2}}}]}